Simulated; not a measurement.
{"formula": "K4RhO5", "space_group": "I4", "property": "refractive index and optical absorption", "method": {"name": "r²SCAN by independent particles, moved to HSE06's gap, without excitons, local fields, phonons or spin–orbit coupling", "program": "dft", "known_error": "We have no test on magnets, and in our tests on 54 other crystals with direct gaps over 1.2 eV, it missed the refractive index measured below the gap by 3% on average."}, "notes": ["In a magnet one shift for all transitions is crude, and those within an ion's own shell, which colour many such crystals, are missing.", "The onsets share the error of HSE06's gap. In our one test on a magnet of a 4d or 5d metal HSE06's gap was about 2 eV wider than the measured one, and in 44 magnetic insulators of 3d metals it missed by 0.7 eV on average.", "The remaining notes are on the crystal's structure and ground state.", "r²SCAN can choose the wrong magnetic order, or give one to a crystal that really has none."], "caution": "The crystal's structure or ground state is in some doubt; see the notes after the results.", "values": {"refractive_index_at_long_wavelengths": 2.09, "electronic_permittivity": 4.37, "refractive_index_at_589_nm": 2.52, "refractive_index_at_589_nm_by_polarisation": {"across c": 2.74, "along c": 2.04}, "birefringence_at_long_wavelengths": 0.336, "birefringence_at_589_nm": 0.697, "abbe_number": null, "onset_of_direct_absorption_at_1_per_μm_eV": 2.2, "onset_above_band_gap_eV": 0.09, "onset_of_direct_absorption_at_10_per_μm_eV": 2.27, "direct_absorption_at_589_nm_per_μm": 0, "efficiency_of_an_ideal_solar_cell_0.5_μm_thick_by_direct_absorption_percent": 17.6}, "structure": {"cell": {"a": 8.018, "c": 5.378}, "sites": [["K", "8c", 0.0987, 0.2982, 0], ["Rh", "2a", 0, 0, 0.4532], ["O", "2a", 0, 0, 0.1123], ["O", "8c", 0.073, 0.2245, 0.5053]], "relaxed_in": "r²SCAN", "starting_structure": "a calculated one from the Alexandria database"}, "ground_state": {"method": "r²SCAN", "program": "dft", "energy_above_hull_meV_per_atom": 10, "magnetic_order": "antiferromagnetic"}, "notes_on_the_results": {"notes": ["Every transition is moved up by 0.98 eV, which makes the least direct gap 2.13 eV, as in HSE06. That is also its band gap, to within 0.02 eV.", "The transition across r²SCAN's least direct gap is forbidden or nearly so: its Kane energy 2|p|²/m is under 0.01 eV. The first transition at that point whose mean Kane energy is 1 eV or more lies 2.09 eV higher.", "The polarisations' onsets lie close together: their spread, from where one reaches 1 per μm to where all do, is 0.08 eV.", "Up to 9 eV, the mean ε₂, smoothed by 0.1 eV, has 7 peaks, of which the lowest in energy and the most prominent are 1.9 at 2.4 eV, 10 at 2.9 eV, 5.4 at 4.2 eV and 7.2 at 7.4 eV.", "The mean index rises by 0.0337 from 656 to 486 nm, for an Abbe number of 45.5, which doesn't count, since the crystal absorbs at or near those wavelengths.", "Sunlight (AM1.5G) offers 12.2 mA/cm² above the band gap of 2.12 eV, of which a film 500 nm thick on a mirror, with no reflection at its front, absorbs 10.5. With only the radiative loss of a perfect absorber with that gap, a film's efficiency would be 17.6%.", "The remaining notes are on the crystal's structure and ground state.", "Without a U, the gap in r²SCAN of a compound with moments on an open d shell can be several times too narrow.", "The ground state leaves out spin–orbit coupling, which is strong on Rh, and can change or remove the moments, and with them the order and any gap."]}, "run_times": {"this_property": ["HSE06 single point with band energies (20 atoms, 36 k-points, bands at 6 k-points, spin-polarised): 88 s on 16 vCPUs (Intel Xeon).", "r²SCAN single point with independent-particle optics (20 atoms, 128 k-points, 163 bands, k·p interpolation between the k-points, spin-polarised): 81 s on 16 vCPUs (Intel Xeon).", "r²SCAN single point with independent-particle optics (20 atoms, 128 k-points, 1 k-point for the optics, 38 empty bands, spin-polarised): 39 s on 16 vCPUs (Intel Xeon).", "Together these used 55 vCPU-minutes."]}}